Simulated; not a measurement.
{"formula": "Pd6ZnBi", "space_group": "P4/mmm", "property": "plasma frequency and Fermi velocity", "method": {"name": "r²SCAN", "program": "The DFT code and BoltzTraP2 26.3.1", "known_error": "In our tests on 28 metals, its plasma frequencies missed the measured ones by 13% in the median and were mostly too high, most of all in the magnets Fe and FeSn, at 1.7 and 2.6 times the measured."}, "notes": ["BoltzTraP2 interpolated the bands from 160 irreducible k-points. The sums over the Fermi surface are at 300 K, without spin–orbit coupling. The plasma frequency is Drude's, unscreened. All electrons are taken to have one mean free path λ, which isn't calculated. Correlations that make electrons heavier are left out."], "structure": {"cell": {"a": 4.009, "c": 7.892}, "sites": [["Pd", "1a", 0, 0, 0], ["Pd", "1b", 0, 0, 0.5], ["Pd", "4i", 0, 0.5, 0.2348], ["Zn", "1c", 0.5, 0.5, 0], ["Bi", "1d", 0.5, 0.5, 0.5]], "relaxed_in": "r²SCAN", "starting_structure": "a calculated one from the Alexandria database"}, "values": {"plasma_frequency_eV": 3.69, "rms_fermi_velocity_1e5_m_per_s": 3.36, "resistivity_times_mean_free_path_1e-16_ohm_m2": 14.4, "lowest_plasma_frequency_eV": 3.61, "highest_plasma_frequency_eV": 3.85, "resistivity_times_mean_free_path_along_best_axis_1e-16_ohm_m2": 12.4, "resistivity_times_mean_free_path_along_worst_axis_1e-16_ohm_m2": 15.6}, "ground_state": {"method": "r²SCAN", "program": "dft", "energy_above_hull_meV_per_atom": 19, "magnetic_order": "none"}, "notes_on_the_results": {"notes": ["The plasma frequency is 3.61 eV in the ab plane and 3.85 along c, with a root mean square of 3.69. On their own k-mesh, these sums have 0.73 states per eV and atom at the Fermi level.", "The resistivity times λ is 15.6 × 10⁻¹⁶ Ω m² in the ab plane and 12.4 along c, with a harmonic mean of 14.4."]}, "run_times": {"this_property": ["r²SCAN single point with band energies, 2 runs (8 atoms, 384 k-points): 16 s (bands at 65 k-points) and 19 s (bands at 160 k-points) on 4 vCPUs (AMD EPYC).", "r²SCAN single point with band energies (8 atoms, 384 k-points, bands at 320 k-points): 17 s on 16 vCPUs (AMD EPYC).", "BoltzTraP2, band interpolation and Boltzmann transport, 2 runs (8 atoms, 8 bands): 6 s (65 irreducible k-points) and 6 s (160 irreducible k-points) on 4 vCPUs (AMD EPYC).", "Together these used 7.7 vCPU-minutes."]}}